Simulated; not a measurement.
{"material": "amorphous Ni₄₁Cu₂₄Al₂₃P₁₂", "family": "amorphous metals", "design": {"base": "Ni", "second": "P", "second_percent": 12, "third": "Al", "third_percent": 23, "fourth": "Cu", "fourth_percent": 24}, "nominal_atomic_percent": {"Al": 23.0, "Cu": 24.0, "Ni": 41.0, "P": 12.0}, "method": "One cell of this glass, which learned potentials quenched from the melt and DFT then relaxed. One cell's values scatter about the glass's. So fast a quench leaves more disorder than a real glass has, and the composition may really crystallise or unmix. VASP then calculated the cells in r²SCAN at one k-point, without spin. A cell counts as relaxed if no force is over 0.15 eV/Å. For the moduli, our DFT code relaxed the atoms of this cell further, to a tolerance of 0.01 eV/Å, in r²SCAN at one k-point, at VASP's volume and with spin treated as in VASP. No atom moved by more than 0.05 Å. Our DFT code then relaxed the atoms again under each of six strains, at ±1%. A cell gives no moduli if an atom then moves by over 0.15 Å. One k-point is coarse for a metal, so a finer mesh could move the moduli either way. The moduli are Voigt's averages, an upper bound. Neighbours are counted within the mean of their solid-angle shells (but within 0.4 Å of the sum of their covalent radii for a pair of B or P with B, Si, P or Ge), and their means are over the atoms. The mean bond length averages each kind of bond's median. The formation energy is from the elements' crystals and molecules, whose runs had their own cutoff and k-meshes, with no correction.", "check_against_measurements": {"summary": "Against measurements on amorphous metals, this method's mean error, and its root-mean-square error in a change, were: density 3% high and 9% (31 cases); Young's modulus 9% low and 17% (58 cases, and 2 with no value). Over amorphous materials of all sorts, they were 1% high and 2% for 50 bond lengths, and 1% high and 13% for 53 coordination numbers. No formation energy or thermal conductivity was compared. Magnetisations were compared almost only for alloys rich in Fe, Co and Ni. The spins start parallel, so a dilute alloy can keep a moment here and really be no ferromagnet, as Co₄₅Y₅₅ did, with 0.12 T. Moduli for which DFT relaxed the atoms under strain, as here, weren't compared with measurements. In those that were, a learned potential proposed how the atoms shift, which relaxes them less fully, and so gives stiffer values. So this record's method is probably further below measured moduli, on average, than that comparison shows.", "properties": {"density": {"bar": "missed, with an error in a change of 9%, against a bar of 5.5% and 80% for predicting no change", "least_change_taken_as_resolved": "10%"}, "Young's modulus": {"bar": "unchecked", "least_change_taken_as_resolved": "22%"}}}, "known_limit": "The mean bond length averages each kind of bond's median length, by their numbers. So it isn't a true mean, and can't show a tail of long bonds.", "atoms_in_the_cell": {"Al": 23, "Cu": 23, "Ni": 40, "P": 12}, "density_g_per_cm3": 6.726, "youngs_modulus_gpa": 122.986, "mean_coordination": 11.612, "mean_bond_length_angstrom": 2.538, "formation_energy_ev_per_atom": -0.317, "bulk_modulus_gpa": 150.799, "shear_modulus_gpa": 45.081, "failures": [], "structure_from_the_learned_potential": {"cubic_cell_side_angstrom": 10.57, "positions_angstrom": {"Al": [[5.837, 3.097, 1.189], [0.604, 5.712, 8.9], [0.938, 10.123, 6.044], [8.026, 10.162, 9.612], [6.941, 6.092, 10.152], [7.923, 10.155, 6.73], [6.143, 7.345, 4.113], [3.214, 7.016, 0.873], [5.597, 8.931, 6.433], [8.817, 4.362, 8.939], [4.298, 9.341, 4.08], [6.148, 3.437, 7.139], [10.211, 1.98, 6.088], [1.431, 1.457, 0.776], [8.542, 4.065, 6.279], [0.21, 9.592, 3.52], [10.354, 5.603, 0.811], [3.25, 5.223, 4.627], [5.339, 9.822, 9.827], [5.193, 6.539, 7.819], [7.29, 1.19, 3.498], [9.374, 8.365, 0.93], [4.438, 4.958, 10.047]], "Cu": [[2.961, 1.103, 9.418], [1.899, 3.456, 5.735], [4.33, 3.126, 5.299], [3.613, 4.607, 7.202], [1.624, 7.542, 4.633], [5.618, 6.734, 1.625], [1.616, 5.945, 6.606], [0.86, 1.597, 8.206], [8.062, 6.43, 1.855], [3.807, 4.755, 1.901], [8.891, 1.863, 8.188], [5.598, 5.034, 3.331], [2.851, 6.713, 8.905], [5.663, 5.419, 5.741], [2.641, 0.225, 2.604], [2.19, 8.465, 2.414], [2.76, 1.359, 6.615], [2.836, 2.892, 3.128], [1.742, 5.746, 2.584], [6.429, 1.215, 8.272], [4.445, 2.803, 8.705], [6.582, 3.318, 4.648], [7.656, 1.915, 10.364]], "Ni": [[7.053, 8.504, 0.537], [4.658, 9.117, 1.671], [10.543, 4.768, 5.171], [8.935, 2.857, 4.133], [7.502, 7.521, 6.136], [7.862, 5.665, 4.465], [9.655, 6.19, 6.929], [2.109, 9.973, 8.043], [6.184, 0.593, 1.21], [9.094, 6.858, 9.554], [2.848, 9.365, 10.519], [3.339, 2.855, 0.514], [6.879, 9.664, 4.635], [0.151, 3.334, 9.953], [0.609, 9.87, 1.246], [0.185, 3.871, 7.5], [5.345, 0.75, 5.732], [4.113, 8.65, 8.119], [9.729, 4.951, 2.954], [7.663, 1.775, 6.009], [9.988, 10.094, 7.904], [1.371, 1.219, 4.527], [8.582, 0.004, 1.554], [3.954, 7.301, 5.765], [9.283, 0.266, 4.761], [0.596, 7.921, 8.101], [8.402, 4.126, 0.763], [3.893, 7.02, 3.279], [10.055, 0.717, 10.07], [0.864, 3.542, 1.704], [7.34, 5.637, 7.685], [9.794, 8.54, 5.722], [6.916, 8.223, 8.536], [8.462, 8.331, 3.451], [6.509, 3.833, 9.483], [10.398, 1.344, 2.696], [4.984, 7.437, 10.01], [0.965, 7.521, 0.066], [2.051, 4.98, 0.067], [0.017, 7.34, 2.646]], "P": [[4.375, 0.252, 7.726], [0.519, 3.202, 3.772], [3.572, 1.14, 4.474], [2.35, 8.161, 6.828], [8.947, 8.095, 7.769], [9.752, 6.721, 4.543], [9.564, 2.231, 0.958], [4.05, 0.735, 0.868], [6.741, 9.475, 2.477], [7.65, 4.162, 2.802], [2.2, 3.474, 8.916], [0.786, 9.531, 9.685]]}}, "structure_relaxed_by_dft": {"cubic_cell_side_angstrom": 10.584, "positions_angstrom": {"Al": [[5.789, 3.029, 1.071], [0.597, 5.766, 8.906], [0.956, 10.129, 6.004], [8.0, 10.195, 9.662], [6.977, 6.124, 10.156], [7.878, 10.181, 6.791], [6.167, 7.311, 4.105], [3.18, 7.046, 0.879], [5.59, 8.901, 6.41], [8.85, 4.411, 8.996], [4.361, 9.363, 4.042], [6.122, 3.43, 7.164], [10.277, 1.996, 6.148], [1.417, 1.425, 0.673], [8.544, 4.022, 6.363], [0.071, 9.591, 3.463], [10.338, 5.592, 0.813], [3.291, 5.227, 4.616], [5.322, 9.832, 9.821], [5.239, 6.568, 7.853], [7.382, 1.147, 3.52], [9.373, 8.315, 0.975], [4.482, 5.011, 10.099]], "Cu": [[3.097, 1.062, 9.426], [1.896, 3.486, 5.711], [4.322, 3.114, 5.35], [3.603, 4.648, 7.193], [1.654, 7.586, 4.632], [5.583, 6.72, 1.603], [1.589, 5.959, 6.57], [0.911, 1.627, 8.297], [8.005, 6.372, 1.894], [3.845, 4.771, 1.886], [8.93, 1.914, 8.229], [5.628, 5.038, 3.344], [2.847, 6.747, 8.924], [5.706, 5.408, 5.774], [2.631, 0.292, 2.553], [2.191, 8.528, 2.425], [2.769, 1.376, 6.618], [2.839, 2.971, 3.174], [1.763, 5.703, 2.591], [6.409, 1.245, 8.363], [4.417, 2.907, 8.774], [6.561, 3.282, 4.664], [7.686, 1.937, 10.392]], "Ni": [[7.054, 8.498, 0.555], [4.627, 9.161, 1.644], [10.491, 4.715, 5.197], [8.931, 2.838, 4.185], [7.507, 7.515, 6.155], [7.893, 5.597, 4.531], [9.667, 6.214, 6.943], [2.115, 10.02, 8.037], [6.234, 0.524, 1.157], [9.12, 6.93, 9.507], [2.837, 9.355, 10.496], [3.289, 2.868, 0.527], [6.952, 9.639, 4.657], [0.165, 3.342, 9.974], [0.62, 9.862, 1.221], [0.227, 3.907, 7.527], [5.348, 0.702, 5.689], [4.09, 8.662, 8.104], [9.714, 4.928, 2.967], [7.632, 1.764, 6.064], [10.003, 10.165, 7.834], [1.405, 1.229, 4.508], [8.626, 10.529, 1.584], [3.951, 7.246, 5.828], [9.336, 0.3, 4.865], [0.618, 7.98, 8.075], [8.381, 4.127, 0.801], [3.877, 7.063, 3.289], [10.028, 0.69, 10.093], [0.904, 3.523, 1.708], [7.38, 5.672, 7.704], [9.782, 8.56, 5.674], [6.951, 8.27, 8.531], [8.454, 8.213, 3.465], [6.556, 3.857, 9.473], [10.419, 1.329, 2.698], [4.967, 7.481, 10.03], [0.922, 7.526, 0.034], [2.049, 4.99, 0.064], [0.06, 7.3, 2.68]], "P": [[4.403, 0.245, 7.684], [0.475, 3.196, 3.768], [3.596, 1.151, 4.458], [2.346, 8.216, 6.784], [8.974, 8.151, 7.733], [9.777, 6.69, 4.578], [9.589, 2.253, 0.958], [4.101, 0.782, 0.884], [6.722, 9.469, 2.504], [7.626, 4.086, 2.828], [2.198, 3.604, 8.881], [0.763, 9.551, 9.663]]}}, "run_times": ["melt and quench on the learned potential PET-MAD-S 1.6 (98 atoms): 4,758 s on 4 vCPUs (AMD EPYC).", "tight r²SCAN relaxation in our DFT code, 6 runs (98 to 102 atoms): 23 to 88 s each on 16 vCPUs (AMD EPYC, Intel Xeon).", "r²SCAN relaxations in our DFT code at a strain of each sign, 23 runs (98 to 102 atoms): 38 to 119 s each on 16 vCPUs (AMD EPYC, Intel Xeon)."]}